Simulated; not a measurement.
{"formula": "Ti4ZnGeN2", "space_group": "P-6m2", "property": "electric field gradients and quadrupole couplings", "method": {"name": "r²SCAN", "program": "dft", "known_error": "In our tests on 74 crystals, 83 quadrupole couplings of various elements lay typically 10% from the measured ones, and within 25% four times in five, though small ones can be far off."}, "notes": ["The gradients are for atoms at rest. Vzz is the tensor's principal value of largest size. A coupling is the size of eQVzz/h, for the isotope's tabulated quadrupole moment Q (Stone, IAEA, INDC(NDS)-0833, 2021). A site's number counts its element's sites in the structure's order."], "caution": "Some of these results are doubtful; see the notes after them.", "values": {"sites": {"Ti1": {"Vzz_1e21_V_per_m2": 0.54, "asymmetry": 0.0, "isotope": "49Ti", "quadrupole_coupling_size_MHz": 3.2, "highest_NQR_line_MHz": 0.685}, "Ti2": {"Vzz_1e21_V_per_m2": 1.74, "asymmetry": 0.0, "isotope": "49Ti", "quadrupole_coupling_size_MHz": 10.4, "highest_NQR_line_MHz": 2.23}, "Zn": {"Vzz_1e21_V_per_m2": -9.31, "asymmetry": 0.0, "isotope": "67Zn", "quadrupole_coupling_size_MHz": 27.5, "highest_NQR_line_MHz": 8.24}, "Ge": {"Vzz_1e21_V_per_m2": -19.7, "asymmetry": 0.0, "isotope": "73Ge", "quadrupole_coupling_size_MHz": 93.1, "highest_NQR_line_MHz": 15.5}, "N": {"Vzz_1e21_V_per_m2": 0.07, "asymmetry": 0.0, "Vzz_axis": "along c", "isotope": "14N", "quadrupole_coupling_size_MHz": 0.035, "highest_NQR_line_MHz": 0.026}}}, "structure": {"cell": {"a": 3.017, "c": 13.064}, "sites": [["Ti", "2g", 0, 0, 0.3418], ["Ti", "2h", "1/3", "2/3", 0.1678], ["Zn", "1a", 0, 0, 0], ["Ge", "1d", "1/3", "2/3", 0.5], ["N", "2i", "2/3", "1/3", 0.2523]], "relaxed_in": "r²SCAN", "starting_structure": "a calculated one from the Open Quantum Materials Database"}, "ground_state": {"method": "r²SCAN", "program": "dft", "energy_above_hull_meV_per_atom": 65, "magnetic_order": "none"}, "notes_on_the_results": {"notes": ["By Löwdin's projections, N's p orbital along the axis of Vzz holds 1.42 electrons, and the two across it 1.41 each on average. These counts move charge from anions to cations, so they compare only between sites with like neighbours, and to about 0.03 electron. In our tests an imbalance of under 0.2 electron followed the gradient poorly.", "At Ti1, Ti2, Zn and Ge, a coarser mesh of k-points may change the gradient by up to a quarter, or by 0.04 × 10²¹ V/m² where it is small."]}, "run_times": {"this_property": ["r²SCAN single point with electric field gradients (8 atoms, 5,103 k-points): 19 s on 16 vCPUs (AMD EPYC).", "r²SCAN single point with electric field gradients (8 atoms, 2,205 k-points): 29 s on 4 vCPUs (AMD EPYC).", "r²SCAN single point (8 atoms, 1,024 k-points): 26 s on 4 vCPUs (AMD EPYC).", "Together these used 8.7 vCPU-minutes."]}}